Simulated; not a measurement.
{"formula": "Ni12Zn3Ga", "space_group": "P4/mmm", "property": "magnetocrystalline anisotropy and orbital moments", "method": {"name": "r²SCAN with spin–orbit coupling, in the projected form, by second variation, summed by tetrahedra, without the spins' canting", "program": "dft", "known_error": "On 20 ferromagnetic metals in our tests, given their measured structures and orders, it had the measured easy direction for 16 and the anisotropy constant within a factor of two for 10, but another order can reverse its sign. r²SCAN has no unique form for spins that can tilt. On 60 random magnets with small cells, in the DFT code but with smearing, older PAW data and coarser k-meshes, the spin–orbit part in its multicollinear form, which we trust less, differed from the projected form's by a median of 21%, and had the other sign for 6."}, "notes": ["The anisotropy is for 0 K, and includes the dipolar energy. We haven't tested the orbital moments against measurements.", "An element's sites are numbered as they come in the structure.", "The remaining notes are on the crystal's structure and ground state.", "r²SCAN can give a metal moments that are too large, or that the real one lacks, and can choose the wrong order."], "structure": {"cell": {"a": 3.536, "c": 14.119}, "sites": [["Ni", "1a", 0, 0, 0], ["Ni", "1b", 0, 0, 0.5], ["Ni", "2g", 0, 0, 0.2499], ["Ni", "4i", 0, 0.5, 0.1248], ["Ni", "4i", 0, 0.5, 0.375], ["Zn", "1c", 0.5, 0.5, 0], ["Zn", "2h", 0.5, 0.5, 0.2496], ["Ga", "1d", 0.5, 0.5, 0.5]], "relaxed_in": "r²SCAN", "starting_structure": "a calculated one from the Alexandria database"}, "values": {"anisotropy_constant_MJ_per_m3": -0.084, "anisotropy_energy_meV_per_magnetic_atom": -0.0077, "easy_plane_at_right_angles_to": "c", "direction_is_clear_of_the_k_point_error": true, "field_that_turns_it_out_of_the_plane_T": 0.6, "spin_magnetisation_T": 0.35, "orbital_moments_μB": {"spins along c": {"Ni1": 0.044, "Ni2": 0.026, "Ni3": 0.041, "Ni4": 0.033, "Ni5": 0.027}, "spins along a": {"Ni1": 0.031, "Ni2": 0.024, "Ni3": 0.033, "Ni4": 0.039, "Ni5": 0.029}}}, "ground_state": {"method": "r²SCAN", "program": "dft", "energy_above_hull_meV_per_atom": 18, "magnetic_order": "ferromagnetic"}, "notes_on_the_results": {"notes": ["Spin–orbit coupling is added to the collinear state by second variation. In r²SCAN the spin moments within atomic spheres are Ni1 0.53, Ni2 0.42, Ni3 0.54, Ni4 0.54, Ni5 0.46 μB.", "The spins lie in the plane at right angles to c. Along c they cost 0.0077 meV per magnetic atom more, so K = −0.084 MJ/m³, to within about 0.023 from the k-points and how they are summed.", "In meV per magnetic atom, the energy along a less that along c is made of −0.0035 from spin–orbit coupling in second variation with smearing, −0.0042 from removing the smearing and +0.0000 from the dipolar fields between the atoms (without a sample's shape). Half the change in each element's spin–orbit energy is Ni −0.0036, Zn +0.0002, Ga +0.0002. That splits what two elements cause together equally between them, and would add up to the first part if second order were exact. The shares leave out what removing the smearing adds, so they are at best a rough guide to which element causes the anisotropy.", "Orbital moments are means over a site's atoms, projected on orthogonalised (Löwdin) atomic orbitals, in second variation, and positive where parallel to the atom's spin.", "As a magnet it has no easy axis, and so no magnetic hardness.", "The dipolar part is summed over the spin density of the run without spin–orbit coupling. It leaves out each atom's field on itself, taking an atom to be all the points that lie nearest to it.", "In its projected form, r²SCAN sees the spin density only along the direction that is being tested, so a tilt of the spins away from that direction has no exchange field. Symmetry lets the spins cant when they lie along some of these directions. The projected form leaves out the energy of that canting, which can exceed the whole anisotropy, and reverse its sign.", "The finest k-mesh has 2,904 points. The directions' energies are summed on it by tetrahedra, which have no smearing but converge more slowly with the k-mesh. The density, the spin and orbital moments and the elements' shares have a Gaussian smearing of 0.1 eV. The PAW data and the cutoff, of 528 eV, are the defaults of the DFT code."]}, "run_times": {"this_property": ["r²SCAN single point (16 atoms, 363 k-points, spin-polarised): 14 s on 8 vCPUs (Intel Xeon).", "NumPy and SciPy, dipolar sum over the spin density: 4 s on 8 vCPUs (Intel Xeon).", "r²SCAN single point with force-theorem magnetic anisotropy, continued from the converged state (16 atoms, 363 k-points, 2,904-point k-mesh for the non-self-consistent bands, spin-polarised): 4.5 min on 8 vCPUs (Intel Xeon).", "Together these used 38 vCPU-minutes."]}}